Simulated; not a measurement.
{"material": "R32 Ni₃S₂(10-11) on Fd-3m ZrW₂(111)", "family": "joints between two conductors", "design": {"substrate": "ZrW2", "film": "Ni3S2", "fit": 1}, "method": "One abrupt interface between two stoichiometric slabs in vacuum, at 0 K, with the film strained to the substrate. Indices are on the axes of each space group's standard setting. Each crystal was relaxed beforehand in r²SCAN+rVV10 in VASP. The learned potential PET-MAD ranked its faces and endings, and with D3 chose the arrangement, and but for magnetic metals and some other magnets set the film's thinning and inner displacements and each slab's far face, which DFT holds as they are. r²SCAN+rVV10 in our DFT code (PAW, 480 eV, dipole correction) relaxed up to 6 Å on each side of the interface, and the same atoms of each slab alone, for up to three pairs of endings. The values are those of the pair with the highest work of separation less the cost of its two cuts, which is the potential's less what the bare slabs gain in DFT.", "check_against_measurements": {"summary": "The works were compared with published values for 30 pairs. The 6 pairs of solid elements, whose values rest on estimated surface energies, were 0.27 J/m² off (root mean square), but the 24 of a metal on a carbide, nitride or boride, mostly measured as liquid drops and then raised by 28% (the median by which the solid metals' calculated surface energies exceed their liquids' measured surface tensions), were 1.3 J/m² too high on average, and their differences hardly beat predicting none (1.15 against 1.26 J/m²). The work functions of 41 faces, nearly all of elements, were 0.31 eV off, and 0.11 eV too low on average. Works between other compounds, and the distance, are unchecked. About a fifth of the library was added after this comparison: most of its magnets, ordered alloys and semimetals, every crystal of over 24 atoms, and those with Pr, Nd or a noble gas.", "properties": {"work of separation": {"bar": "missed, with an error in a change of 1.18 J/m², against a bar of 0.45 and 1.44 for predicting no change", "least_change_taken_as_resolved": "1.45 J/m²"}, "contact potential": {"bar": "missed, with an error in a change of 0.41 eV, against a bar of 0.30 and 0.82 for predicting no change", "least_change_taken_as_resolved": "0.45 eV"}}}, "warnings": ["Nothing tests how far the two crystals would react in time, or whether this interface could be grown. Other faces, endings or oxygen contents can give very different values."], "caution": "Some of these results are doubtful; see the notes after them.", "substrate": {"formula": "ZrW2", "space_group": "Fd-3m", "lattice_lengths_A": [7.607, 7.607, 7.607], "face": "(111)", "cells_in_the_ending": 1, "outer_planes_before_relaxing": "W₃, Zr at 1.6 Å, W at 2.2 Å, Zr at 2.7 Å", "on_the_relaxed_bare_face": "each element's outermost atom lies at a depth of 0.0 Å for W and 1.5 Å for Zr", "bare_work_function_eV": 5.05}, "film": {"formula": "Ni3S2", "space_group": "R32", "lattice_lengths_A": [5.659, 5.659, 7.032], "face": "(10-11)", "cells_in_the_ending": 1, "outer_planes_before_relaxing": "NiS, Ni at 1.0 Å, NiS at 2.0 Å", "on_the_relaxed_bare_face": "each element's outermost atom lies at a depth of 0.0 Å for S and 0.2 Å for Ni", "note": "The lattice lengths are the unstrained crystal's, and the bare levels the strained film's.", "bare_work_function_eV": 4.79}, "fit": "5 cells of Ni₃S₂(10-11) on 3 of ZrW₂(111), with [1-210] along [10-1], in 75.2 Å² and 129 atoms; the film is strained by −2.2% and −5.0% in the plane and +4.0% along its normal", "values": {"work_of_separation_J_per_m2": 3.78, "shortest_distance_across_A": 2.37, "contact_potential_eV": -0.26}, "standard_errors": {"work_of_separation_J_per_m2": 0.03, "contact_potential_eV": 0.75}, "definitions": {"work_of_separation_J_per_m2": "The energy to part the interface into two relaxed slabs, with the film still strained.", "shortest_distance_across_A": "The shortest distance between an atom of the substrate and one of the film.", "contact_potential_eV": "The film's work function less the substrate's, on the bare faces that join.", "standard_errors": "Rough allowances for tied endings, a field in a slab, charge in r²SCAN's bands or a semimetal's gap on the k-mesh. They aren't statistical, and leave out the method's own error."}, "search": ["the learned potential PET-MAD, with D3's dispersion, relaxed 48 placings of 3 pairs of endings, and has a work of separation of 3.73 J/m² for this one", "ZrW₂ ends, before relaxing and in one cell of its face, in W₃, Zr at 1.6 Å, W at 2.2 Å, Zr at 2.7 Å", "Ni₃S₂ ends, before relaxing and in one cell of its face, in NiS, Ni at 1.0 Å, NiS at 2.0 Å", "Ni₃S₂ is chiral, and the search may have laid it in either hand"], "other_endings": ["in the same DFT with ZrW₂ ending in Zr, W at 0.5 Å, Zr at 1.1 Å, W₃ at 2.7 Å, which ranks 0.03 J/m² behind: contact potential +1.24 eV and work of separation 3.71 J/m², with a bare work function of 3.55 eV for ZrW₂ and S–W nearest across (its joined cell's furthest atom, of Ni, moved 2.16 Å; less sure, for a rearranged joined cell)", "in the same DFT with ZrW₂ ending in Zr, W₃ at 1.6 Å, which ranks 0.74 J/m² behind: contact potential +1.91 eV and work of separation 3.27 J/m², with a bare work function of 2.88 eV for ZrW₂ and S–W nearest across (its joined cell's furthest atom, of Ni, moved 2.04 Å; less sure, for a rearranged joined cell and the start of a reaction or of mixing)", "another pair of endings ties with the first, in this ranking or in the potential's alone, so its values could have come first"], "bonding": "shortest distance across 2.37 Å (S–W, the film's atom first); contacts within 1.17 times their covalent radii and 0.7 Å of both atoms' shortest: S–W 13.3 per nm² at 2.37–3.03 Å, Ni–W 37.3 per nm² at 2.48–3.09 Å, Ni–Zr 2.7 per nm² at 2.58–2.66 Å, S–Zr 1.3 per nm² at 2.70 Å", "structure": {"cell_A": [[5.379, 0.0, 0.0], [-2.689, 13.975, 0.0], [0.0, 0.0, 38.4]], "symbols": "Zr W Zr W W W Zr W Zr W W W Zr W Zr W W W Zr W Zr W W W Zr W Zr W W W Zr W Zr W W W Zr W Zr W W W Zr W Zr W W W Zr W Zr W W W Ni S Ni S Ni Ni S Ni S Ni Ni S Ni S Ni Ni S Ni S Ni Ni S Ni S Ni Ni S Ni S Ni Ni S Ni S Ni Ni S Ni S Ni Ni S Ni S Ni Ni S Ni S Ni Ni S Ni S Ni Ni S Ni S Ni Ni S Ni S Ni Ni S Ni S Ni Ni S Ni S Ni", "substrate_atoms": 54, "positions_from_the_learned_potential_A": [[2.7, 1.56, 7.23], [0.01, 0.0, 7.73], [0.01, 3.11, 8.22], [4.04, 0.78, 9.81], [1.35, 0.78, 9.81], [2.7, 3.1, 9.81], [0.0, 3.1, 11.47], [2.69, 1.55, 12.01], [5.38, 0.0, 12.57], [1.35, 2.33, 14.2], [4.04, 2.33, 14.21], [0.0, 4.67, 14.21], [-2.69, 13.97, 15.86], [-0.0, 3.09, 16.39], [2.71, 1.54, 16.89], [4.08, 3.83, 18.63], [1.45, 3.8, 18.47], [0.02, 1.54, 18.68], [0.01, 6.22, 7.23], [2.7, 4.66, 7.73], [2.7, 7.76, 8.22], [1.35, 5.44, 9.81], [4.04, 5.44, 9.81], [0.01, 7.76, 9.81], [2.69, 7.76, 11.47], [0.0, 6.21, 12.01], [2.69, 4.66, 12.57], [-1.34, 6.99, 14.22], [1.34, 6.99, 14.24], [2.68, 9.31, 14.23], [2.71, 4.66, 15.85], [2.65, 7.8, 16.44], [0.02, 6.2, 17.0], [1.24, 8.54, 18.81], [-1.5, 8.68, 18.63], [2.75, 6.12, 18.44], [2.7, 10.87, 7.23], [0.01, 9.32, 7.73], [0.01, 12.42, 8.22], [-1.34, 10.1, 9.81], [1.35, 10.09, 9.81], [2.7, 12.42, 9.81], [0.0, 12.42, 11.47], [2.69, 10.87, 12.01], [-0.0, 9.32, 12.57], [1.35, 11.64, 14.21], [-1.35, 11.64, 14.21], [0.0, 13.97, 14.2], [-0.02, 9.31, 15.92], [0.02, 12.42, 16.38], [2.67, 10.89, 16.91], [-1.39, 13.23, 18.51], [1.35, 13.22, 18.6], [0.01, 10.88, 18.58], [-0.19, 8.37, 31.0], [1.78, 7.57, 31.17], [3.03, 9.02, 30.08], [1.75, 10.46, 29.0], [2.38, 6.98, 28.97], [-0.29, 8.32, 26.96], [1.75, 7.62, 26.94], [3.01, 9.02, 25.89], [1.74, 10.45, 24.82], [2.39, 6.91, 24.82], [-0.39, 8.2, 22.81], [1.65, 7.47, 22.79], [2.87, 9.01, 21.98], [1.48, 10.0, 20.78], [-0.6, 9.8, 20.78], [2.5, 11.16, 31.0], [-0.91, 10.37, 31.17], [0.34, 11.81, 30.08], [-0.94, 13.25, 29.0], [-0.31, 9.78, 28.97], [2.39, 11.12, 26.96], [-0.94, 10.41, 26.94], [0.33, 11.82, 25.89], [-0.95, 13.22, 24.83], [-0.29, 9.71, 24.84], [2.35, 11.17, 22.77], [-1.02, 10.32, 22.83], [0.75, 12.05, 20.96], [-0.54, 13.76, 20.65], [2.81, 11.05, 19.49], [-0.19, 13.96, 31.0], [1.78, 13.16, 31.17], [0.34, 0.63, 30.08], [4.44, 2.07, 29.0], [2.38, 12.57, 28.97], [-0.29, 13.91, 26.96], [1.75, 13.2, 26.94], [0.33, 0.64, 25.89], [4.44, 2.04, 24.86], [2.38, 12.53, 24.83], [-0.42, 13.9, 22.78], [1.67, 13.16, 22.78], [2.71, 13.57, 20.87], [4.55, 1.72, 20.89], [2.74, 1.57, 19.53], [-0.19, 2.78, 31.0], [1.78, 1.98, 31.17], [3.03, 3.43, 30.08], [1.75, 4.87, 29.0], [2.38, 1.39, 28.97], [-0.29, 2.73, 26.96], [1.75, 2.03, 26.94], [3.01, 3.43, 25.89], [1.77, 4.84, 24.82], [2.4, 1.34, 24.84], [-0.21, 2.59, 22.88], [1.86, 2.07, 22.87], [3.11, 3.33, 21.49], [2.05, 4.97, 20.51], [0.28, 3.61, 20.73], [2.5, 5.57, 31.0], [-0.91, 4.78, 31.17], [0.34, 6.22, 30.08], [-0.94, 7.66, 29.0], [-0.31, 4.19, 28.97], [2.39, 5.53, 26.96], [4.44, 4.82, 26.94], [0.33, 6.23, 25.89], [-0.95, 7.62, 24.85], [-0.28, 4.14, 24.82], [2.54, 5.46, 22.76], [-0.82, 4.68, 22.71], [0.39, 6.09, 21.59], [-0.52, 6.73, 19.67], [2.76, 7.06, 20.77]], "relaxed_positions_A": [[2.7, 1.56, 7.23], [0.01, 0.0, 7.73], [0.01, 3.11, 8.22], [4.04, 0.78, 9.81], [1.35, 0.78, 9.81], [2.7, 3.1, 9.81], [0.0, 3.1, 11.47], [2.69, 1.55, 12.01], [5.38, 0.0, 12.57], [1.36, 2.32, 14.21], [4.05, 2.32, 14.21], [0.01, 4.65, 14.22], [-2.65, 13.96, 15.87], [0.03, 3.06, 16.42], [2.75, 1.49, 16.91], [4.1, 3.82, 18.64], [1.47, 3.76, 18.55], [0.04, 1.51, 18.72], [0.01, 6.22, 7.23], [2.7, 4.66, 7.73], [2.7, 7.76, 8.22], [1.35, 5.44, 9.81], [4.04, 5.44, 9.81], [0.01, 7.76, 9.81], [2.69, 7.76, 11.47], [0.0, 6.21, 12.01], [2.69, 4.66, 12.57], [-1.34, 6.98, 14.22], [1.35, 6.98, 14.23], [2.69, 9.3, 14.22], [2.72, 4.62, 15.86], [2.67, 7.77, 16.44], [0.05, 6.18, 16.97], [1.28, 8.52, 18.77], [-1.47, 8.64, 18.66], [2.74, 6.1, 18.47], [2.7, 10.87, 7.23], [0.01, 9.32, 7.73], [0.01, 12.42, 8.22], [-1.34, 10.1, 9.81], [1.35, 10.09, 9.81], [2.7, 12.42, 9.81], [0.0, 12.42, 11.47], [2.69, 10.87, 12.01], [0.0, 9.32, 12.57], [1.36, 11.63, 14.2], [-1.33, 11.64, 14.21], [0.02, 13.97, 14.2], [-0.01, 9.3, 15.9], [0.04, 12.41, 16.39], [2.7, 10.86, 16.9], [-1.28, 13.16, 18.67], [1.43, 13.16, 18.56], [0.04, 10.85, 18.61], [-0.29, 8.44, 31.05], [1.68, 7.64, 31.22], [2.93, 9.09, 30.14], [1.65, 10.53, 29.05], [2.28, 7.05, 29.03], [-0.4, 8.39, 27.01], [1.64, 7.69, 27.0], [2.91, 9.09, 25.95], [1.61, 10.5, 24.87], [2.28, 7.0, 24.86], [-0.55, 8.26, 22.82], [1.52, 7.6, 22.81], [2.73, 9.09, 21.83], [1.37, 10.32, 20.83], [-0.64, 9.76, 20.82], [2.4, 11.23, 31.05], [-1.01, 10.44, 31.22], [0.24, 11.89, 30.14], [-1.04, 13.32, 29.05], [-0.41, 9.85, 29.03], [2.29, 11.19, 27.01], [-1.04, 10.48, 27.0], [0.22, 11.89, 25.95], [-1.05, 13.3, 24.87], [-0.42, 9.78, 24.88], [2.18, 11.21, 22.81], [-1.17, 10.36, 22.85], [0.38, 12.24, 20.91], [-0.85, 14.0, 20.84], [2.86, 10.94, 19.47], [-0.29, 14.03, 31.05], [1.68, 13.23, 31.22], [0.24, 0.71, 30.14], [4.34, 2.14, 29.05], [2.28, 12.64, 29.03], [-0.4, 13.98, 27.01], [1.64, 13.28, 27.0], [0.22, 0.71, 25.95], [4.34, 2.11, 24.92], [2.29, 12.57, 24.87], [-0.38, 14.12, 22.89], [1.59, 13.24, 22.79], [2.45, 13.62, 20.8], [4.46, 1.84, 20.9], [2.7, 1.59, 19.57], [-0.29, 2.85, 31.05], [1.68, 2.05, 31.22], [2.93, 3.5, 30.14], [1.65, 4.94, 29.05], [2.28, 1.46, 29.03], [-0.4, 2.8, 27.01], [1.64, 2.1, 27.0], [2.91, 3.5, 25.95], [1.67, 4.93, 24.87], [2.29, 1.43, 24.94], [-0.35, 2.69, 22.9], [1.73, 2.23, 22.98], [3.0, 3.44, 21.5], [1.92, 5.04, 20.58], [0.16, 3.71, 20.75], [2.4, 5.64, 31.05], [-1.01, 4.85, 31.22], [0.24, 6.3, 30.14], [-1.04, 7.73, 29.05], [-0.41, 4.26, 29.03], [2.29, 5.6, 27.01], [4.33, 4.89, 27.0], [0.22, 6.3, 25.95], [-1.06, 7.69, 24.89], [-0.39, 4.2, 24.86], [2.42, 5.59, 22.78], [-0.94, 4.79, 22.76], [0.26, 6.17, 21.6], [-0.48, 6.69, 19.57], [2.54, 7.12, 20.73]], "largest_force_eV_per_A": 0.071}, "notes_on_the_results": {"warnings": ["The joined cell has rearranged, moving an atom of Ni in Ni₃S₂ by 2.1 Å, and another search could end elsewhere.", "The crystals have begun to react or mix, and the values include that. These atoms have lost at least half of their shortest bonds to their own crystal, and are bonded to the other: 1 Ni of Ni₃S₂ (from S to Zr), 1 Ni of Ni₃S₂ (from Ni to W) and 1 S of Ni₃S₂ (from Ni to W)."]}, "run_times": ["structure search with the learned potential PET-MAD and D3 (129 atoms): 282 s on 16 vCPUs (AMD EPYC).", "r²SCAN+rVV10 relaxation of a slab in our DFT code, 7 runs (54 to 129 atoms): 80 to 1,375 s each on 16 vCPUs (AMD EPYC, Intel Xeon).", "r²SCAN+rVV10 single point of a slab in our DFT code, 7 runs (54 to 129 atoms): 41 to 444 s each on 16 vCPUs (AMD EPYC, Intel Xeon)."]}